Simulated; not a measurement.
{"material": "amorphous LaAlO₃", "defect": "Al vacancy", "method": "These results are calculated by density functional theory, in the hybrid HSE06 unless a key names another functional. The film is modelled by 6 periodic cells, with no surface, which were chosen from 8 for a low energy and a wide gap. First the learned potential PET-MAD-S 1.6 quenched them from the melt at about 60 K/ps, with springs to keep hot anions from pairing. r²SCAN then aged each by keeping whichever of over 100 local disturbances lowered it, and r²SCAN+rVV10 relaxed it to zero stress. Plain r²SCAN then relaxed its atoms once more. Each site is a random Al atom of a cell. The film only relaxes about the defect, and isn't melted or annealed with it. The search can move the defect by a bond or more, and to another place at each charge. Our plane-wave PAW DFT code relaxed each charge at fixed volume and spin, first in r²SCAN (500 eV) from distorted starts and from the neighbouring charges' structures, and then in HSE06 (450 eV) from the best of those, at the k-point (¼, ¼, ¼), with Γ too for the band edges. Spin–orbit coupling and zero-point motion are left out. Charged cells have Kumagai and Oba's correction, and vertical levels that of Gake et al., both in our own code, with the film's dielectric constants from perturbation theory in r²SCAN, at Γ in one to three of its cells.", "known_error": "In our tests, mostly on vacancies, H and main-group guests in oxides and nitrides, a site's thermodynamic level in HSE06 moved by 0.05 eV in VASP at the same structures (root mean square), by 0.2 in a cell four times as large, and by 0.2 with 60% more starts, which moved a mean of six sites by 0.1. Most hardly moved, and a few by 1 eV or more. Those starts moved HSE06's vertical levels by 0.4 eV, and formation energies in both HSE06 and r²SCAN by 0.2, apart from two sites in Si₃N₄. Where we compared them, HSE06's gaps of such cells lay from about 1.5 eV under measured ones (SiO₂ and AlN) to about 1 over (Nb₂O₅), so whether a level near an edge is in a real film's gap isn't settled.", "check_against_measurements": "In HSE06, eleven vertical levels in amorphous oxides were 0.9 eV from measured absorption, photoemission and detrapping energies (root mean square), which misses our bar of 0.6, though an absorption also has the attraction that these leave out. The error in a change was 1.2 eV, against 2.1 for predicting none. HSE06's thermodynamic levels in two silicate glasses failed against redox potentials in melts: under 80% of pairs were in order, and changes were worse than predicting none. A melt compensates each charge and these cells don't, and the errors follow the defect's charge, by about 1 eV for each unit.", "definitions": "A level is the Fermi level at which two relaxed charges are equal in energy, whatever barrier lies between them. A vertical level keeps the atoms of its first charge, and has no attraction between electron and hole. Each method's edges are its own highest filled and lowest empty levels of the same cell with nothing added. They can be tail states, and they and the film's own traps can lie on the miscoordinated atoms that a fast quench leaves. U is the level at which a charge gains an electron less that at which it loses one. It is given only at sites where every carrier is on or beside the defect, so its mean needn't be the difference of the mean levels. A carrier counts as spread if under about half of it lies in a sphere of 15 atoms' volume. So small a cell can't hold a shallow, hydrogen-like state. A state with no unpaired electron is spin-restricted. Each method has its own state of each charge, which is the lowest that it found, except that one with a spread carrier has to be 0.7 eV lower to count, and one with a carrier trapped elsewhere 0.5 eV. Charges that weren't tried can be lower, as the film itself can trap further carriers. A bond is any contact within 0.45 Å of the covalent radii's sum that no third atom bridges at over 80°. Formation energies have the Fermi level at the method's own valence edge, and exchange atoms with fcc Al. They leave out what the glass itself gained, where undoing the defect shows a gain. An atom's spin or share is that in its Voronoi cell.", "charges_tried": ["−1", "−2", "−3"], "site": "1 of 6", "place_angstrom": [3.34, 0.16, 5.91], "bonds_of_the_Al_that_was_there_in_r2scan": "O at 1.71, O at 1.74, O at 1.76, O at 1.76 Å", "the_host_cells_atoms_by_number_of_bonds_in_r2scan": {"Al": {"4": 18, "5": 3}, "La": {"6": 6, "7": 9, "8": 5, "9": 1}, "O": {"3": 19, "4": 42, "5": 2}}, "structure_before_relaxing_made_from_the_r2scan_host": {"lattice_angstrom": [[11.308, -0.097, 0.206], [-0.097, 11.416, 0.007], [0.204, 0.007, 11.607]], "positions_angstrom": {"Al1": [1.47, 2.74, 6.25], "Al2": [2.61, 8.55, 4.9], "Al3": [5.11, 5.37, 9.05], "Al4": [10.72, 0.56, 5.37], "Al5": [3.9, 3.0, 1.41], "Al6": [9.84, 9.94, 7.42], "Al7": [2.59, 4.5, 3.79], "Al8": [10.85, 7.65, 5.43], "Al9": [9.4, 4.23, 0.49], "Al10": [3.88, 0.74, 11.05], "Al11": [4.68, 2.21, 4.29], "Al12": [1.26, 10.45, 0.66], "Al13": [3.54, 9.13, 10.35], "Al14": [1.08, 6.88, 10.67], "Al15": [7.06, 7.38, 7.76], "Al16": [10.46, 9.15, 10.4], "Al17": [0.74, 9.8, 3.15], "Al18": [0.61, 4.41, 1.35], "Al19": [4.67, 7.02, 3.39], "Al20": [7.64, 9.97, 2.11], "La21": [6.93, 4.98, 2.39], "La22": [7.05, 3.17, 10.75], "La23": [7.0, 4.27, 6.32], "La24": [4.63, 10.68, 2.52], "La25": [1.61, 1.46, 2.86], "La26": [2.09, 5.69, 7.29], "La27": [3.55, 5.96, 0.56], "La28": [10.14, 7.19, 1.77], "La29": [7.06, 10.79, 10.01], "La30": [7.03, 7.64, 11.42], "La31": [4.37, 8.85, 7.37], "La32": [9.77, 5.81, 8.59], "La33": [1.37, 3.31, 9.9], "La34": [1.24, 11.2, 8.58], "La35": [10.24, 0.76, 11.65], "La36": [6.98, 11.3, 6.13], "La37": [7.73, 7.98, 4.71], "La38": [4.73, 2.14, 8.08], "La39": [10.33, 4.53, 4.85], "La40": [9.42, 1.89, 8.11], "La41": [8.16, 1.67, 3.16], "O42": [8.83, -0.09, 1.9], "O43": [5.46, 1.11, 10.31], "O44": [1.05, 4.07, 3.05], "O45": [3.28, 5.95, 3.18], "O46": [8.37, 1.33, 10.23], "O47": [6.22, 4.05, 8.69], "O48": [2.42, 3.74, 0.78], "O49": [3.03, 7.37, 6.08], "O50": [0.83, 0.72, 0.96], "O51": [9.27, 3.98, 6.99], "O52": [4.03, 8.61, 3.82], "O53": [9.3, 4.18, 10.26], "O54": [8.14, 8.28, 2.21], "O55": [8.94, 9.78, 10.97], "O56": [5.25, 9.03, 9.96], "O57": [11.01, 3.25, 0.4], "O58": [10.76, 9.21, 8.68], "O59": [0.01, 11.2, 3.86], "O60": [0.2, 9.25, 1.59], "O61": [5.29, 3.91, 0.98], "O62": [2.28, 4.11, 5.46], "O63": [8.03, 6.43, 6.65], "O64": [5.95, 1.5, 3.35], "O65": [5.06, 2.96, 5.77], "O66": [0.86, 5.82, 9.3], "O67": [6.89, 10.2, 3.76], "O68": [5.47, 5.98, 10.64], "O69": [3.55, 4.52, 8.88], "O70": [0.3, 2.2, 5.05], "O71": [9.04, 0.99, 5.26], "O72": [10.21, 4.85, 2.09], "O73": [9.87, 6.86, 4.19], "O74": [2.8, 9.53, 8.83], "O75": [7.05, 1.78, 7.45], "O76": [2.47, 1.4, 6.81], "O77": [3.68, 3.2, 3.19], "O78": [5.31, 6.98, 1.72], "O79": [2.21, 10.49, 2.44], "O80": [11.23, 1.38, 9.61], "O81": [0.78, 3.56, 7.61], "O82": [0.45, 10.33, 10.75], "O83": [5.43, 6.63, 7.86], "O84": [3.59, 0.8, 4.32], "O85": [8.13, 3.95, 4.2], "O86": [8.21, 5.77, 0.66], "O87": [6.28, 10.05, 0.96], "O88": [6.06, 6.34, 4.24], "O89": [0.99, 5.96, 0.57], "O90": [4.71, 11.34, 6.86], "O91": [3.79, 1.29, 1.13], "O92": [8.23, 3.04, 1.16], "O93": [2.86, 1.42, 9.79], "O94": [11.26, 6.31, 6.47], "O95": [3.17, 10.48, 11.45], "O96": [10.81, 7.54, 10.97], "O97": [0.94, 8.45, 4.29], "O98": [9.76, 8.92, 5.99], "O99": [7.98, 7.35, 9.24], "O100": [2.65, 7.69, 10.85], "O101": [6.69, 8.86, 6.8], "O102": [10.95, -0.05, 6.99], "O103": [2.56, 10.01, 5.87], "O104": [8.41, 10.8, 7.94]}}, "gap_in_hse06_ev": 5.22, "gap_in_r2scan_ev": 4.06, "levels": [{"charges": "−1/−2", "above_valence_edge_in_hse06_ev": 2.55, "below_conduction_edge_in_hse06_ev": 2.67, "above_valence_edge_in_r2scan_ev": 1.58}, {"charges": "−2/−3", "above_valence_edge_in_hse06_ev": 1.36, "below_conduction_edge_in_hse06_ev": 3.86, "above_valence_edge_in_r2scan_ev": 0.74}, {"charges": "−1/−3", "above_valence_edge_in_hse06_ev": 1.95, "below_conduction_edge_in_hse06_ev": 3.27, "above_valence_edge_in_r2scan_ev": 1.16}], "vertical_levels": [{"from_charge": "−2", "to_charge": "−3", "above_valence_edge_in_hse06_ev": 2.97, "below_conduction_edge_in_hse06_ev": 2.25}], "u_by_charge_in_hse06_ev": {"−2": -1.19}, "states_in_hse06": [{"charge": "−1", "unpaired_electrons": 0, "carriers": "on or beside the defect", "lowest_of_the_charges_tried_at_fermi_levels": "below 1.95 eV", "formation_energy_in_r2scan_ev": 10.08, "correction_included_in_hse06_ev": 0.25, "new_bonds_between_anions": ["O90–O103 at 1.46 Å"], "other_minima": [{"uncorrected_energy_over_this_in_hse06_ev": 0.81, "unpaired_electrons": 0}], "unpaired_electrons_tried_in_either_method": [0, 2], "starts": {"HSE06": 2, "r²SCAN": 34}, "largest_force_ev_per_angstrom": 0.048, "relaxed_positions_of_atoms_that_moved_over_0.15_angstrom": {"Al1": [1.45, 2.9, 6.38], "Al2": [2.74, 8.05, 4.36], "Al4": [10.9, 0.49, 5.38], "Al7": [2.59, 4.64, 3.88], "Al10": [3.84, 0.79, 11.2], "Al11": [4.54, 2.17, 4.42], "Al12": [1.03, 10.51, 0.44], "Al16": [10.26, 9.15, 10.37], "Al17": [0.95, 9.67, 3.25], "Al19": [4.91, 6.82, 3.49], "La21": [7.09, 4.82, 2.36], "La23": [6.94, 4.13, 6.23], "La24": [4.75, 10.66, 2.95], "La25": [1.65, 1.6, 2.95], "La26": [1.97, 5.93, 7.31], "La27": [3.59, 6.03, 0.43], "La28": [10.23, 7.24, 1.88], "La29": [6.91, 10.82, 9.95], "La31": [4.38, 8.89, 7.17], "La33": [1.42, 3.39, 9.73], "La35": [10.21, 1.08, 11.64], "La38": [4.61, 1.99, 8.0], "La41": [8.16, 1.51, 3.2], "O42": [8.84, -0.12, 1.74], "O43": [5.43, 1.15, 10.48], "O45": [3.16, 6.32, 3.6], "O47": [6.04, 3.95, 8.62], "O48": [2.54, 3.9, 0.83], "O49": [2.66, 7.8, 6.08], "O50": [0.81, 0.66, 1.1], "O52": [4.67, 8.35, 4.31], "O55": [8.63, 9.5, 10.87], "O56": [5.26, 8.99, 10.2], "O57": [11.14, 3.34, 0.33], "O59": [0.32, 11.14, 3.91], "O60": [0.5, 9.31, 1.61], "O61": [5.44, 3.77, 1.01], "O62": [2.2, 4.28, 5.52], "O63": [7.91, 6.32, 6.64], "O64": [5.97, 1.45, 3.72], "O65": [4.85, 3.01, 5.88], "O66": [0.74, 5.96, 9.31], "O67": [7.07, 10.26, 3.79], "O69": [3.38, 4.7, 8.91], "O71": [9.22, 0.84, 5.17], "O73": [9.69, 6.74, 4.23], "O74": [2.88, 9.63, 8.75], "O75": [7.16, 1.86, 7.18], "O76": [2.35, 1.76, 7.3], "O77": [3.78, 3.43, 3.27], "O78": [5.33, 6.74, 1.8], "O79": [2.68, 9.52, 3.31], "O81": [0.59, 3.86, 7.56], "O82": [0.12, 10.5, 10.7], "O84": [3.4, 0.89, 4.15], "O85": [8.25, 3.75, 4.16], "O87": [6.16, 10.07, 1.17], "O88": [6.2, 5.95, 4.26], "O90": [5.32, 11.08, 7.9], "O91": [3.71, 1.34, 1.28], "O92": [8.4, 2.95, 1.12], "O93": [2.82, 1.48, 9.97], "O95": [2.98, 10.52, 11.44], "O96": [10.82, 7.69, 11.15], "O97": [0.78, 8.16, 4.17], "O99": [7.9, 7.14, 9.23], "O102": [11.07, -0.16, 6.99], "O103": [4.7, 11.28, 6.59]}}, {"charge": "−2", "unpaired_electrons": 1, "carriers": "on or beside the defect", "formation_energy_in_r2scan_ev": 11.65, "correction_included_in_hse06_ev": 0.61, "atoms_with_most_spin": [{"atom": "O103", "spin": 0.63, "from_where_the_vacancy_was_made_angstrom": 1.8, "bonds": "Al at 1.84, La at 2.60, La at 2.68, La at 2.73 Å"}, {"atom": "O84", "spin": 0.33, "from_where_the_vacancy_was_made_angstrom": 1.7, "bonds": "Al at 1.75, La at 2.35, La at 2.61 Å"}], "unpaired_electrons_tried_in_either_method": [1], "starts": {"HSE06": 3, "r²SCAN": 20}, "largest_force_ev_per_angstrom": 0.019, "relaxed_positions_of_atoms_that_moved_over_0.15_angstrom": {"Al1": [1.51, 2.94, 6.38], "Al2": [3.53, 8.92, 4.76], "Al4": [10.91, 0.46, 5.4], "Al5": [4.04, 3.02, 1.57], "Al8": [10.52, 7.55, 5.36], "Al9": [9.52, 4.29, 0.36], "Al10": [3.82, 0.86, 11.25], "Al11": [4.57, 2.09, 4.5], "Al12": [1.02, 10.61, 0.46], "Al13": [3.46, 9.24, 10.48], "Al15": [7.0, 7.24, 7.74], "Al16": [10.28, 9.16, 10.41], "Al17": [0.99, 9.61, 3.29], "Al19": [4.93, 6.66, 3.35], "Al20": [7.78, 9.95, 1.96], "La21": [7.31, 4.83, 2.4], "La22": [7.04, 3.34, 10.76], "La23": [6.94, 4.11, 6.2], "La24": [4.89, 10.76, 2.8], "La25": [1.68, 1.52, 2.99], "La26": [2.02, 6.07, 7.18], "La28": [10.4, 7.33, 2.03], "La29": [6.87, 10.9, 10.04], "La30": [7.16, 7.55, 11.4], "La31": [4.51, 9.06, 7.67], "La33": [1.43, 3.46, 9.64], "La34": [1.23, 11.38, 8.58], "La35": [10.21, 1.17, 11.6], "La37": [7.49, 7.91, 4.7], "La38": [4.67, 1.96, 8.13], "La39": [10.36, 4.41, 4.97], "La41": [8.21, 1.42, 3.23], "O42": [8.95, -0.11, 1.68], "O43": [5.41, 1.28, 10.59], "O46": [8.29, 1.42, 10.14], "O47": [6.06, 3.94, 8.62], "O48": [2.64, 3.86, 0.87], "O49": [2.93, 8.06, 6.12], "O50": [0.81, 0.77, 1.1], "O52": [4.98, 8.25, 4.02], "O53": [9.41, 4.11, 10.16], "O54": [8.28, 8.27, 2.12], "O55": [8.64, 9.49, 10.88], "O56": [5.17, 9.02, 10.17], "O57": [11.19, 3.37, 0.27], "O58": [10.63, 9.08, 8.71], "O59": [0.36, 11.12, 3.94], "O60": [0.62, 9.38, 1.6], "O61": [5.55, 3.72, 1.19], "O62": [2.21, 4.33, 5.46], "O63": [7.87, 6.28, 6.6], "O64": [5.98, 1.42, 3.73], "O65": [4.86, 2.91, 5.96], "O66": [0.82, 6.09, 9.24], "O67": [7.16, 10.32, 3.66], "O68": [5.48, 5.73, 10.62], "O69": [3.36, 4.74, 8.79], "O70": [0.42, 2.16, 5.18], "O71": [9.23, 0.8, 5.19], "O72": [10.28, 4.97, 1.93], "O73": [9.47, 6.6, 4.25], "O74": [2.74, 9.7, 8.96], "O75": [7.18, 1.88, 7.1], "O76": [2.38, 1.81, 7.34], "O77": [3.71, 3.19, 3.34], "O78": [5.54, 6.72, 1.7], "O79": [2.72, 9.61, 3.39], "O80": [11.21, 1.54, 9.5], "O81": [0.64, 3.97, 7.5], "O82": [0.12, 10.55, 10.7], "O84": [3.43, 0.76, 4.35], "O85": [8.33, 3.64, 4.17], "O86": [8.19, 5.61, 0.44], "O88": [6.18, 5.81, 4.23], "O90": [5.41, 11.19, 8.02], "O91": [3.75, 1.3, 1.37], "O92": [8.51, 2.93, 1.09], "O93": [2.79, 1.51, 10.02], "O95": [3.0, 10.59, 11.57], "O96": [10.87, 7.72, 11.22], "O97": [0.31, 8.18, 3.94], "O98": [9.54, 8.84, 6.01], "O99": [7.93, 7.11, 9.2], "O102": [11.05, -0.24, 6.98], "O103": [4.49, 10.38, 5.34]}}, {"charge": "−3", "unpaired_electrons": 0, "lowest_of_the_charges_tried_at_fermi_levels": "above 1.95 eV", "formation_energy_in_r2scan_ev": 12.39, "correction_included_in_hse06_ev": 1.27, "unpaired_electrons_tried_in_either_method": [0], "starts": {"HSE06": 2, "r²SCAN": 14}, "largest_force_ev_per_angstrom": 0.028, "relaxed_positions_of_atoms_that_moved_over_0.15_angstrom": {"Al1": [1.53, 2.91, 6.36], "Al2": [3.69, 8.85, 4.85], "Al3": [5.02, 5.24, 8.98], "Al4": [10.94, 0.43, 5.39], "Al5": [4.07, 3.04, 1.54], "Al8": [10.53, 7.52, 5.36], "Al9": [9.54, 4.25, 0.34], "Al10": [3.82, 0.85, 11.25], "Al11": [4.52, 2.13, 4.47], "Al12": [1.04, 10.58, 0.46], "Al13": [3.48, 9.23, 10.48], "Al15": [7.05, 7.14, 7.76], "Al16": [10.27, 9.12, 10.4], "Al17": [1.07, 9.59, 3.34], "Al19": [4.96, 6.59, 3.31], "Al20": [7.75, 9.92, 1.98], "La21": [7.36, 4.79, 2.39], "La23": [6.93, 4.03, 6.18], "La24": [4.86, 10.77, 2.95], "La25": [1.67, 1.57, 2.95], "La26": [2.05, 6.02, 7.18], "La28": [10.43, 7.36, 2.06], "La29": [6.86, 10.87, 10.11], "La30": [7.17, 7.48, 11.39], "La31": [4.57, 9.0, 7.67], "La32": [9.8, 5.64, 8.48], "La33": [1.44, 3.41, 9.63], "La35": [10.22, 1.14, 11.61], "La36": [6.88, 11.14, 6.19], "La37": [7.48, 7.86, 4.73], "La38": [4.68, 1.89, 8.12], "La39": [10.38, 4.37, 5.01], "La40": [9.33, 1.76, 8.02], "La41": [8.21, 1.36, 3.25], "O42": [8.96, -0.16, 1.68], "O43": [5.41, 1.29, 10.59], "O47": [6.06, 3.87, 8.62], "O48": [2.68, 3.9, 0.84], "O49": [3.02, 7.9, 6.13], "O52": [5.06, 8.18, 3.95], "O53": [9.48, 4.03, 10.15], "O54": [8.28, 8.24, 2.1], "O55": [8.63, 9.43, 10.86], "O56": [5.19, 8.94, 10.25], "O57": [11.23, 3.36, 0.28], "O58": [10.65, 9.05, 8.7], "O59": [0.39, 11.11, 3.93], "O60": [0.72, 9.36, 1.64], "O61": [5.63, 3.64, 1.19], "O62": [2.21, 4.31, 5.43], "O63": [7.9, 6.19, 6.6], "O64": [5.99, 1.42, 3.82], "O65": [4.81, 2.9, 5.96], "O66": [0.82, 6.04, 9.26], "O67": [7.19, 10.29, 3.69], "O68": [5.46, 5.66, 10.61], "O69": [3.37, 4.69, 8.77], "O70": [0.41, 2.15, 5.18], "O71": [9.25, 0.76, 5.19], "O72": [10.25, 5.0, 1.88], "O73": [9.49, 6.57, 4.24], "O74": [2.79, 9.7, 8.95], "O75": [7.15, 1.83, 7.07], "O76": [2.38, 1.76, 7.33], "O77": [3.77, 3.3, 3.3], "O78": [5.58, 6.63, 1.67], "O79": [2.79, 9.55, 3.54], "O80": [11.21, 1.49, 9.5], "O81": [0.66, 3.93, 7.48], "O82": [0.13, 10.49, 10.72], "O84": [3.37, 0.87, 4.17], "O85": [8.38, 3.59, 4.17], "O86": [8.14, 5.49, 0.36], "O87": [6.24, 10.16, 1.1], "O88": [6.19, 5.73, 4.22], "O89": [1.12, 6.04, 0.58], "O90": [5.47, 11.14, 8.13], "O91": [3.73, 1.33, 1.34], "O92": [8.57, 2.88, 1.1], "O93": [2.8, 1.48, 10.0], "O95": [3.02, 10.58, 11.56], "O96": [10.85, 7.68, 11.23], "O97": [0.32, 8.17, 3.95], "O98": [9.55, 8.8, 6.01], "O99": [7.97, 6.98, 9.21], "O101": [6.81, 8.66, 6.89], "O102": [11.07, -0.28, 6.97], "O103": [4.65, 10.15, 5.56]}}]}